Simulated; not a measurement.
{"material": "Fd-3m LaRh₂(100) on Pnma Cr₃C₂(001)", "family": "joints between two conductors", "design": {"substrate": "Cr3C2", "film": "LaRh2", "fit": 1}, "method": "One abrupt interface between two stoichiometric slabs in vacuum, at 0 K, with the film strained to the substrate. Indices are on the axes of each space group's standard setting. Each crystal was relaxed beforehand in r²SCAN+rVV10 in VASP. The learned potential PET-MAD ranked its faces and endings, and with D3 chose the arrangement, and but for magnetic metals and some other magnets set the film's thinning and inner displacements and each slab's far face, which DFT holds as they are. r²SCAN+rVV10 in our DFT code (PAW, 480 eV, dipole correction) relaxed up to 6 Å on each side of the interface, and the same atoms of each slab alone, for up to three pairs of endings. The values are those of the pair with the highest work of separation less the cost of its two cuts, which is the potential's less what the bare slabs gain in DFT.", "check_against_measurements": {"summary": "The works were compared with published values for 30 pairs. The 6 pairs of solid elements, whose values rest on estimated surface energies, were 0.27 J/m² off (root mean square), but the 24 of a metal on a carbide, nitride or boride, mostly measured as liquid drops and then raised by 28% (the median by which the solid metals' calculated surface energies exceed their liquids' measured surface tensions), were 1.3 J/m² too high on average, and their differences hardly beat predicting none (1.15 against 1.26 J/m²). The work functions of 41 faces, nearly all of elements, were 0.31 eV off, and 0.11 eV too low on average. Works between other compounds, and the distance, are unchecked. About a fifth of the library was added after this comparison: most of its magnets, ordered alloys and semimetals, every crystal of over 24 atoms, and those with Pr, Nd or a noble gas.", "properties": {"work of separation": {"bar": "missed, with an error in a change of 1.18 J/m², against a bar of 0.45 and 1.44 for predicting no change", "least_change_taken_as_resolved": "1.45 J/m²"}, "contact potential": {"bar": "missed, with an error in a change of 0.41 eV, against a bar of 0.30 and 0.82 for predicting no change", "least_change_taken_as_resolved": "0.45 eV"}}}, "warnings": ["Cr₃C₂ is taken to have no magnetic order, and so has no spin here, whether or not r²SCAN would give it a moment.", "Nothing tests how far the two crystals would react in time, or whether this interface could be grown. Other faces, endings or oxygen contents can give very different values."], "substrate": {"formula": "Cr3C2", "space_group": "Pnma", "lattice_lengths_A": [5.432, 2.79, 11.383], "face": "(001)", "cells_in_the_ending": 1, "outer_planes_before_relaxing": "Cr, CrC at 0.4 Å, CrC at 1.8 Å, Cr at 2.2 Å", "on_the_relaxed_bare_face": "each element's outermost atom lies at a depth of 0.0 Å for Cr and 0.4 Å for C", "bare_work_function_eV": 4.78}, "film": {"formula": "LaRh2", "space_group": "Fd-3m", "lattice_lengths_A": [7.628, 7.628, 7.628], "face": "(100)", "cells_in_the_ending": 1, "outer_planes_before_relaxing": "Rh₂, La at 1.0 Å, Rh₂ at 1.9 Å, La at 2.9 Å", "on_the_relaxed_bare_face": "each element's outermost atom lies at a depth of 0.0 Å for Rh and 0.4 Å for La", "note": "The lattice lengths are the unstrained crystal's, and the bare levels the strained film's.", "bare_work_function_eV": 3.98}, "fit": "1 cell of LaRh₂(100) on 2 of Cr₃C₂(001), with [01-1] along [100], in 30.3 Å² and 61 atoms; the film is strained by +3.4% and +0.7% in the plane and −2.7% along its normal", "values": {"work_of_separation_J_per_m2": 3.7, "shortest_distance_across_A": 2.13, "contact_potential_eV": -0.8}, "standard_errors": {}, "definitions": {"work_of_separation_J_per_m2": "The energy to part the interface into two relaxed slabs, with the film still strained.", "shortest_distance_across_A": "The shortest distance between an atom of the substrate and one of the film.", "contact_potential_eV": "The film's work function less the substrate's, on the bare faces that join."}, "search": ["the learned potential PET-MAD, with D3's dispersion, relaxed 48 placings of 6 pairs of endings, and has a work of separation of 3.76 J/m² for this one", "Cr₃C₂ ends, before relaxing and in one cell of its face, in Cr, CrC at 0.4 Å, CrC at 1.8 Å, Cr at 2.2 Å", "LaRh₂ ends, before relaxing and in one cell of its face, in Rh₂, La at 1.0 Å, Rh₂ at 1.9 Å, La at 2.9 Å"], "other_endings": ["in the same DFT with Cr₃C₂ ending in CrC, CrC at 0.9 Å, Cr at 2.3 Å, CrC at 2.7 Å, which ranks 0.39 J/m² behind: contact potential −0.31 eV and work of separation 3.31 J/m², with a bare work function of 4.30 eV for Cr₃C₂ and Rh–C nearest across (its joined cell's furthest atom, of C, moved 0.47 Å)", "in the same DFT with LaRh₂ ending in La, Rh₂ at 1.0 Å, La at 1.9 Å, Rh₂ at 2.9 Å, which ranks 0.41 J/m² behind: contact potential −2.14 eV and work of separation 3.21 J/m², with a bare work function of 2.64 eV for LaRh₂ and Rh–C nearest across (its joined cell's furthest atom, of La, moved 0.50 Å)"], "bonding": "shortest distance across 2.13 Å (Rh–C, the film's atom first); contacts within 1.17 times their covalent radii and 0.7 Å of both atoms' shortest: Rh–C 3.3 per nm² at 2.13 Å, Rh–Cr 19.8 per nm² at 2.37–2.77 Å, La–Cr 9.9 per nm² at 3.04–3.73 Å, La–C 3.3 per nm² at 3.19 Å", "structure": {"cell_A": [[0.0, 5.432, 0.0], [-5.58, 0.0, 0.0], [0.0, 0.0, 38.4]], "symbols": "C Cr Cr C Cr Cr C C Cr Cr C Cr Cr C Cr Cr C C Cr Cr C Cr Cr C Cr Cr C C Cr Cr C Cr Cr C Cr Cr C C Cr Cr La Rh Rh La Rh Rh La Rh Rh La Rh Rh La Rh Rh La Rh Rh La Rh Rh", "substrate_atoms": 40, "positions_from_the_learned_potential_A": [[-0.7, 3.15, 7.46], [-2.1, 1.8, 7.62], [-2.1, 4.4, 8.0], [-0.7, 0.46, 8.19], [-0.7, 2.8, 9.55], [-2.1, 0.76, 9.76], [-2.09, 4.19, 9.99], [-0.7, 1.32, 11.13], [-0.7, 4.73, 11.35], [-2.09, 2.66, 11.72], [-2.09, 4.88, 12.87], [-0.7, 1.01, 13.15], [-0.7, 3.72, 13.69], [-2.09, 2.17, 13.96], [-2.09, 5.38, 15.13], [-0.72, 2.03, 15.51], [-0.73, 4.01, 15.73], [-2.09, 1.39, 16.81], [-2.09, 3.45, 17.08], [-0.65, 0.09, 17.18], [-3.49, 3.15, 7.46], [-4.89, 1.8, 7.62], [-4.88, 4.4, 8.0], [-3.49, 0.46, 8.19], [-3.49, 2.8, 9.55], [-4.89, 0.76, 9.76], [-4.88, 4.19, 9.99], [-3.49, 1.32, 11.13], [-3.49, 4.73, 11.35], [-4.88, 2.66, 11.72], [-4.88, 4.88, 12.87], [-3.48, 1.01, 13.15], [-3.49, 3.72, 13.69], [-4.88, 2.16, 13.96], [-4.88, 5.38, 15.09], [-3.47, 2.03, 15.51], [-3.46, 4.01, 15.73], [-4.88, 1.47, 16.81], [-4.88, 3.48, 16.98], [-3.54, 0.09, 17.18], [-4.9, 3.04, 30.94], [-2.1, 1.62, 30.1], [-2.1, 4.48, 30.11], [-4.89, 0.33, 29.11], [-3.5, 3.05, 28.37], [-0.7, 3.05, 28.36], [-2.1, 0.34, 27.36], [-4.89, 4.4, 26.47], [-4.89, 1.7, 26.48], [-2.1, 3.06, 25.52], [-0.7, 0.34, 24.61], [-3.5, 0.34, 24.61], [-4.89, 3.06, 23.68], [-2.1, 1.71, 22.76], [-2.1, 4.43, 22.73], [-4.89, 0.34, 21.82], [-3.5, 3.06, 20.93], [-0.69, 3.06, 20.93], [-2.1, 0.56, 19.83], [-4.89, 4.45, 19.14], [-4.88, 1.81, 18.87]], "relaxed_positions_A": [[-0.7, 3.15, 7.46], [-2.1, 1.8, 7.62], [-2.1, 4.4, 8.0], [-0.7, 0.46, 8.19], [-0.7, 2.8, 9.55], [-2.1, 0.76, 9.76], [-2.09, 4.19, 9.99], [-0.7, 1.32, 11.13], [-0.7, 4.73, 11.35], [-2.09, 2.66, 11.72], [-2.09, 4.9, 12.87], [-0.7, 1.02, 13.15], [-0.69, 3.74, 13.69], [-2.09, 2.19, 13.95], [-2.09, 5.39, 15.11], [-0.72, 2.05, 15.49], [-0.72, 4.03, 15.74], [-2.09, 1.36, 16.76], [-2.09, 3.45, 17.04], [-0.65, 0.1, 17.19], [-3.49, 3.15, 7.46], [-4.89, 1.8, 7.62], [-4.88, 4.4, 8.0], [-3.49, 0.46, 8.19], [-3.49, 2.8, 9.55], [-4.89, 0.76, 9.76], [-4.88, 4.19, 9.99], [-3.49, 1.32, 11.13], [-3.49, 4.73, 11.35], [-4.88, 2.66, 11.72], [-4.88, 4.91, 12.87], [-3.49, 1.02, 13.15], [-3.49, 3.74, 13.69], [-4.88, 2.18, 13.96], [-4.88, 5.38, 15.11], [-3.47, 2.05, 15.49], [-3.47, 4.03, 15.74], [-4.88, 1.46, 16.8], [-4.88, 3.48, 17.02], [-3.54, 0.1, 17.19], [-4.9, 3.02, 30.93], [-2.1, 1.6, 30.08], [-2.1, 4.46, 30.09], [-4.89, 0.31, 29.09], [-3.5, 3.03, 28.35], [-0.7, 3.03, 28.35], [-2.1, 0.32, 27.34], [-4.89, 4.38, 26.46], [-4.89, 1.68, 26.46], [-2.1, 3.04, 25.51], [-0.7, 0.32, 24.6], [-3.49, 0.32, 24.6], [-4.89, 3.05, 23.67], [-2.1, 1.71, 22.78], [-2.1, 4.42, 22.73], [-4.89, 0.33, 21.83], [-3.47, 3.03, 20.91], [-0.72, 3.03, 20.91], [-2.1, 0.49, 19.83], [-4.89, 4.45, 19.18], [-4.88, 1.83, 18.89]], "largest_force_eV_per_A": 0.03}, "run_times": ["structure search with the learned potential PET-MAD and D3 (61 atoms): 169 s on 16 vCPUs (AMD EPYC).", "r²SCAN+rVV10 relaxation of a slab in our DFT code, 7 runs (21 to 61 atoms): 53 to 402 s each on 16 vCPUs (Intel Xeon).", "r²SCAN+rVV10 single point of a slab in our DFT code, 7 runs (21 to 61 atoms): 27 to 175 s each on 16 vCPUs (Intel Xeon)."]}